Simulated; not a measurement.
{"formula": "La3MoO6", "space_group": "R-3", "property": "shifts of the vibrations at Γ with pressure", "method": {"name": "harmonic modes at Γ, from force constants by displacements in r²SCAN+U, in cells with 2% less and more volume, with the shape and atoms relaxed, in the same magnetic order", "program": "The DFT code, with our own scripts for the modes and their slopes", "known_error": "We haven't tested a magnet's slopes against measurement, but in 14 insulators without moments, half of 62 measured slopes, all under 10 cm⁻¹ per GPa, were met within 0.4."}, "notes": ["A Grüneisen parameter is −d ln ν/d ln V, and a slope is that times the frequency over the bulk modulus, both at zero pressure and 0 K.", "In our tests, two codes' Grüneisen parameters differed by up to 0.15 for lines above 170 cm⁻¹, and mostly by up to 0.4 for those from 90 to 150, and none under 90 was compared. For a line near 90 cm⁻¹ that pressure softens fast, they were −5.9 and −4.4.", "Polar modes are taken at their transverse frequencies.", "The magnetic order lowers the symmetry, and so splits some lines. Their means are given.", "The remaining notes are on the crystal's structure and ground state.", "The gap in r²SCAN+U may be too narrow, but a U on Mo or W can also open a gap in a crystal that is really a metal.", "r²SCAN+U can choose the wrong magnetic order, or give one to a crystal that really has none."], "caution": "The crystal's structure or ground state is in some doubt; see the notes after the results.", "structure": {"cell": {"a": 10.1, "c": 11.221}, "sites": [["La", "18f", 0.0417, 0.2668, 0.2], ["Mo", "3a", 0, 0, 0], ["Mo", "3b", 0, 0, 0.5], ["O", "18f", 0.0279, 0.1851, 0.888], ["O", "18f", 0.0325, 0.2049, 0.405]], "relaxed_in": "r²SCAN+U (U = 2.7 eV on Mo)", "starting_structure": "a calculated one from the Alexandria database"}, "values": {"highest_mode_slope_cm-1_per_GPa": 5.0, "highest_mode_gruneisen_parameter": 1.03, "least_gruneisen_parameter_of_modes_from_50_cm-1": -0.8, "modes": [{"frequency_cm-1": 81, "symmetry": "Eu", "allowed_in": "infrared", "gruneisen_parameter": -0.8, "slope_cm-1_per_GPa": -0.5, "kinetic_energy_and_motion": "La 85%"}, {"frequency_cm-1": 90, "symmetry": "Au", "allowed_in": "infrared", "gruneisen_parameter": -0.3, "slope_cm-1_per_GPa": -0.3, "kinetic_energy_and_motion": "La 78%"}, {"frequency_cm-1": 96, "symmetry": "Ag", "allowed_in": "Raman", "gruneisen_parameter": -0.1, "slope_cm-1_per_GPa": -0.1, "kinetic_energy_and_motion": "La 96%"}, {"frequency_cm-1": 117, "symmetry": "Eg", "allowed_in": "Raman", "gruneisen_parameter": 1.1, "slope_cm-1_per_GPa": 1.2, "kinetic_energy_and_motion": "La 96%"}, {"frequency_cm-1": 124, "symmetry": "Ag", "allowed_in": "Raman", "gruneisen_parameter": 0.8, "slope_cm-1_per_GPa": 0.8, "kinetic_energy_and_motion": "La 98%"}, {"frequency_cm-1": 132, "symmetry": "Eu", "allowed_in": "infrared", "gruneisen_parameter": 0.7, "slope_cm-1_per_GPa": 0.8, "kinetic_energy_and_motion": "La 64%, Mo 29%"}, {"frequency_cm-1": 139, "symmetry": "Au", "allowed_in": "infrared", "gruneisen_parameter": -0.1, "slope_cm-1_per_GPa": -0.1, "kinetic_energy_and_motion": "La 59%, Mo 26%"}, {"frequency_cm-1": 146, "symmetry": "Eg", "allowed_in": "Raman", "gruneisen_parameter": 1.1, "slope_cm-1_per_GPa": 1.4, "kinetic_energy_and_motion": "La 94%"}, {"frequency_cm-1": 166, "symmetry": "Au", "allowed_in": "infrared", "gruneisen_parameter": 1.7, "slope_cm-1_per_GPa": 2.4, "kinetic_energy_and_motion": "Mo 74%, La 20%"}, {"frequency_cm-1": 185, "symmetry": "Ag", "allowed_in": "Raman", "gruneisen_parameter": 0.36, "slope_cm-1_per_GPa": 0.6, "kinetic_energy_and_motion": "La 94%"}, {"frequency_cm-1": 191, "symmetry": "Eu", "allowed_in": "infrared", "gruneisen_parameter": 1.55, "slope_cm-1_per_GPa": 2.5, "kinetic_energy_and_motion": "Mo 54%, La 25%, O 21%"}, {"frequency_cm-1": 205, "symmetry": "Eg", "allowed_in": "Raman", "gruneisen_parameter": 0.06, "slope_cm-1_per_GPa": 0.1, "kinetic_energy_and_motion": "La 82%, O 18%"}, {"frequency_cm-1": 206, "symmetry": "Eu", "allowed_in": "infrared", "gruneisen_parameter": 1.73, "slope_cm-1_per_GPa": 3.1, "kinetic_energy_and_motion": "Mo 42%, La 39%, O 19%"}, {"frequency_cm-1": 207, "symmetry": "Au", "allowed_in": "infrared", "gruneisen_parameter": 0.61, "slope_cm-1_per_GPa": 1.1, "kinetic_energy_and_motion": "La 61%, O 24%"}, {"frequency_cm-1": 220, "symmetry": "Eg", "allowed_in": "Raman", "gruneisen_parameter": 0.16, "slope_cm-1_per_GPa": 0.3, "kinetic_energy_and_motion": "O 78%, La 22%"}, {"frequency_cm-1": 250, "symmetry": "Ag", "allowed_in": "Raman", "gruneisen_parameter": 1.28, "slope_cm-1_per_GPa": 2.8, "kinetic_energy_and_motion": "O 97%"}, {"frequency_cm-1": 262, "symmetry": "Eu", "allowed_in": "infrared", "gruneisen_parameter": 1.11, "slope_cm-1_per_GPa": 2.5, "kinetic_energy_and_motion": "O 86%"}, {"frequency_cm-1": 285, "symmetry": "Au", "allowed_in": "infrared", "gruneisen_parameter": 1.04, "slope_cm-1_per_GPa": 2.5, "kinetic_energy_and_motion": "O 89%"}, {"frequency_cm-1": 287, "symmetry": "Eg", "allowed_in": "Raman", "gruneisen_parameter": 1.46, "slope_cm-1_per_GPa": 3.6, "kinetic_energy_and_motion": "O 98%"}, {"frequency_cm-1": 297, "symmetry": "Ag", "allowed_in": "Raman", "gruneisen_parameter": 0.63, "slope_cm-1_per_GPa": 1.6, "kinetic_energy_and_motion": "O 96%"}, {"frequency_cm-1": 300, "symmetry": "Au", "allowed_in": "infrared", "gruneisen_parameter": -0.16, "slope_cm-1_per_GPa": -0.4, "kinetic_energy_and_motion": "O 75%, Mo 21%"}, {"frequency_cm-1": 303, "symmetry": "Eu", "allowed_in": "infrared", "gruneisen_parameter": 1.66, "slope_cm-1_per_GPa": 4.3, "kinetic_energy_and_motion": "O 87%"}, {"frequency_cm-1": 314, "symmetry": "Ag", "allowed_in": "Raman", "gruneisen_parameter": 1.27, "slope_cm-1_per_GPa": 3.5, "kinetic_energy_and_motion": "O 97%"}, {"frequency_cm-1": 316, "symmetry": "Eu", "allowed_in": "infrared", "gruneisen_parameter": 1.04, "slope_cm-1_per_GPa": 2.9, "kinetic_energy_and_motion": "O 80%, Mo 17%"}, {"frequency_cm-1": 317, "symmetry": "Ag", "allowed_in": "Raman", "gruneisen_parameter": 1.41, "slope_cm-1_per_GPa": 3.9, "kinetic_energy_and_motion": "O 100%"}, {"frequency_cm-1": 326, "symmetry": "Eg", "allowed_in": "Raman", "gruneisen_parameter": 1.39, "slope_cm-1_per_GPa": 3.9, "kinetic_energy_and_motion": "O 98%"}, {"frequency_cm-1": 330, "symmetry": "Au", "allowed_in": "infrared", "gruneisen_parameter": 1.78, "slope_cm-1_per_GPa": 5.1, "kinetic_energy_and_motion": "O 85%; stretches Mo–O"}, {"frequency_cm-1": 349, "symmetry": "Au", "allowed_in": "infrared", "gruneisen_parameter": 2.35, "slope_cm-1_per_GPa": 7.1, "kinetic_energy_and_motion": "O 99%"}, {"frequency_cm-1": 359, "symmetry": "Eu", "allowed_in": "infrared", "gruneisen_parameter": 1.75, "slope_cm-1_per_GPa": 5.4, "kinetic_energy_and_motion": "O 89%"}, {"frequency_cm-1": 379, "symmetry": "Eg", "allowed_in": "Raman", "gruneisen_parameter": 1.68, "slope_cm-1_per_GPa": 5.5, "kinetic_energy_and_motion": "O 99%"}, {"frequency_cm-1": 390, "symmetry": "Au", "allowed_in": "infrared", "gruneisen_parameter": 1.53, "slope_cm-1_per_GPa": 5.2, "kinetic_energy_and_motion": "O 84%; stretches Mo–O"}, {"frequency_cm-1": 401, "symmetry": "Eu", "allowed_in": "infrared", "gruneisen_parameter": 2.12, "slope_cm-1_per_GPa": 7.3, "kinetic_energy_and_motion": "O 89%; stretches Mo–O"}, {"frequency_cm-1": 437, "symmetry": "Eg", "allowed_in": "Raman", "gruneisen_parameter": 1.7, "slope_cm-1_per_GPa": 6.4, "kinetic_energy_and_motion": "O 100%; stretches Mo–O"}, {"frequency_cm-1": 458, "symmetry": "Au", "allowed_in": "infrared", "gruneisen_parameter": 0.95, "slope_cm-1_per_GPa": 3.8, "kinetic_energy_and_motion": "O 98%"}, {"frequency_cm-1": 507, "symmetry": "Eu", "allowed_in": "infrared", "gruneisen_parameter": 1.08, "slope_cm-1_per_GPa": 4.7, "kinetic_energy_and_motion": "O 96%"}, {"frequency_cm-1": 517, "symmetry": "Eg", "allowed_in": "Raman", "gruneisen_parameter": 1.21, "slope_cm-1_per_GPa": 5.4, "kinetic_energy_and_motion": "O 99%; stretches Mo–O"}, {"frequency_cm-1": 545, "symmetry": "Ag", "allowed_in": "Raman", "gruneisen_parameter": 1.38, "slope_cm-1_per_GPa": 6.5, "kinetic_energy_and_motion": "O 99%; stretches Mo–O"}, {"frequency_cm-1": 565, "symmetry": "Ag", "allowed_in": "Raman", "gruneisen_parameter": 1.03, "slope_cm-1_per_GPa": 5.0, "kinetic_energy_and_motion": "O 99%; stretches Mo–O"}], "bulk_modulus_GPa": 116, "percent_change_of_axes_for_1_percent_of_volume": {"a": 0.08, "c": 0.85}}, "ground_state": {"method": "r²SCAN+U", "program": "dft", "energy_above_hull_meV_per_atom": 45, "magnetic_order": "antiferromagnetic", "kind_of_order_is_decided_in_this_method": false}, "notes_on_the_results": {"notes": ["A separate calculation of its harmonic spectrum, by frozen waves, found no imaginary mode at its own wavevectors.", "The remaining notes are on the crystal's structure and ground state.", "The magnetic order is undecided, since the lowest states are too close to rank with confidence."]}, "run_times": {"this_property": ["r²SCAN+U relaxation in a fixed cell, 11 runs (40 atoms, 60 k-points, spin-polarised): from 77 s (3 steps) to 2.0 min (5 steps) on 16 vCPUs (AMD EPYC), summing to 18 min.", "r²SCAN+U finite-difference Γ-point phonons with their ground state, 3 runs (40 atoms, 24 k-points, spin-polarised): 31 to 64 min each on 16 vCPUs (AMD EPYC), summing to 2.1 h.", "Together these used 39 vCPU-hours."]}}